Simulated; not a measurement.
{"formula": "Co3RhGa4", "space_group": "Pmmm", "property": "magnetic ground state among collinear orders", "method": {"name": "r²SCAN", "program": "dft", "known_error": "On metals of V to Ni other than oxides and halides in our tests, it told rightly whether a magnet has a net moment or is an antiferromagnet in 82 of 96, made strong magnets' net moments 14% too large on average, and gave moments to 13 of 22 that have no magnetic order. Its competing phases and elements may have used any of our builds. Put on one zero, their energies agreed within 0.13 meV per atom in nine of ten, but about one magnetic run in fifty ended in another state."}, "notes": ["The moments are spins alone, and a site's is that within a sphere whose radius is about 0.4 of its atom's shortest bond.", "A label such as Co1 counts that element's sites, in the structure's order.", "r²SCAN puts the magnetic metals Cr, Fe and Co too low in energy beside many of their compounds, so one that has been made can seem unstable, most of all where that element is among its competing phases.", "Plain r²SCAN's moments in the antiferromagnetic metals that we tested were about right where the measured ones are large, but 1 to 2 μB too high where those are about 2 μB or less. Plain r²SCAN also gives moments, small or large, to many metals that have no magnetic order."], "caution": "Some of these results are doubtful; see the notes after them.", "structure": {"cell": {"a": 2.922, "b": 4.093, "c": 8.169}, "sites": [["Co", "1a", 0, 0, 0], ["Co", "2r", 0, 0.5, 0.2466], ["Rh", "1c", 0, 0, 0.5], ["Ga", "1f", 0.5, 0.5, 0], ["Ga", "1h", 0.5, 0.5, 0.5], ["Ga", "2s", 0.5, 0, 0.2398]], "relaxed_in": "r²SCAN", "starting_structure": "a calculated one from the Alexandria database"}, "values": {"magnetic_order": "antiferromagnetic", "kind_of_order_is_decided_in_this_method": true, "net_moment_μB_per_formula_unit": 0.0, "site_moments_μB": {"Co1": [0.73, -0.73], "Co2": [0.89, -0.89], "Rh": [0.04, -0.04]}, "list_of_orders": [{"order": "the ground state's order (spins opposed in half of the Co1–Co2 pairs at 2.89 Å, none of the Co1–Co1 pairs at 2.90 Å, none of the Co2–Co2 pairs at 2.90 Å and all at 4.12 Å)", "energy_meV_per_magnetic_atom": -31}, {"order": "spins opposed in all of the Co2–Co2 pairs at 2.90 Å and all at 4.12 Å (1.1 μB on only 2/3 of the Co)", "energy_meV_per_magnetic_atom": -26}, {"order": "spins opposed in none of the Co1–Co2 pairs at 2.89 Å, all of the Co1–Co1 pairs at 2.90 Å, all of the Co2–Co2 pairs at 2.90 Å and none at 4.12 Å", "energy_meV_per_magnetic_atom": -24}, {"order": "spins opposed in all of the Co1–Co2 pairs at 2.89 Å, none of the Co1–Co1 pairs at 2.90 Å, none of the Co2–Co2 pairs at 2.90 Å and none at 4.12 Å", "energy_meV_per_magnetic_atom": -0.7}, {"order": "parallel spins", "energy_meV_per_magnetic_atom": 0}]}, "ground_state": {"method": "r²SCAN", "program": "dft", "energy_above_hull_meV_per_atom": 15}, "notes_on_the_results": {"notes": ["By their coarse meshes of k-points, the list's energies can be several meV off.", "Spins are opposed in half of the Co1–Co2 pairs at 2.87 Å and in none of the Co1–Co1 pairs at 2.92 Å. The spins form alternating (012) layers, 2.9 Å apart.", "This is the lowest state found from 17 collinear starts. The list's distances and energies, per Co, are from rougher runs with fewer k-points, on the structure relaxed from parallel spins. With the two compared states relaxed and with the full k-points, this state lies 33 meV per Co below parallel spins. The list leaves out further states, from −18.1 up.", "In its magnetic order, a distortion strains the crystal by up to 1.2% and shifts atoms by up to 0.02 Å, which is averaged out in the structure that is given."]}}